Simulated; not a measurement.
{"formula": "PtTe", "space_group": "R-3m", "property": "a calculation that gave no result", "of": {"calculation": "a search for hops corrected by DFT", "settings": {"ion": "Pt", "by": "interstitial", "directions": 1}}, "method": {"name": "a search for hops corrected by DFT, for the crystal as relaxed in r²SCAN+rVV10", "program": "UPET 0.3.1, and the DFT code"}, "caution": "The crystal's structure or ground state is in some doubt; see the notes after the results.", "structure": {"cell": {"a": 3.964, "c": 20.212}, "sites": [["Pt", "6c", 0, 0, 0.1301], ["Te", "6c", 0, 0, 0.4024]], "relaxed_in": "r²SCAN+rVV10", "starting_structure": "a measured one from the Crystallography Open Database"}, "ground_state": {"method": "r²SCAN+rVV10", "program": "dft", "energy_above_hull_meV_per_atom": 0, "magnetic_order": "none"}, "notes_on_the_results": {"notes": ["No barrier is given for interstitial Pt, since one candidate hop's saddle wasn't reached or wasn't sought, and the learned potential's rough energy halfway along it leaves open that this hop gives a lower path. The search ran in the learned potential PET-MAD, in a supercell of 64 atoms that repeats every 11.4 Å, with the crystal's lattice held. The interstitial is neutral, since the crystal is a metal. As the potential relaxes it, without DFT, the interstitial can rest in several forms. Form A is at (0.00, 0.00, 0.00), with 6 Te at 2.75 Å and 2 Pt at 2.76 Å. Form B, which is 0.49 eV higher, is at (0.00, 0.00, 0.28), with 4 Te at 2.56 to 2.61 Å and 4 Pt at 2.73 to 2.80 Å. Energies are counted from the interstitial's lowest form, and the potential's values, with the same correction for the cell's size, are in brackets. Those values, all of the potential's other figures below and the lengths of the hops come from structures that the potential relaxed and DFT didn't. The interstitial's hop calculated in r²SCAN+rVV10 is one from form A to form B, of 2.56 Å, with its saddle at 1.18 eV (0.98). For the lowest interstitial, DFT's energy is that of a structure which the potential relaxed and DFT didn't. The potential's own energies, on structures that it relaxed and DFT didn't, give 0.98 eV. Taken as they stand, DFT's give a path in the ab plane at 1.18 eV, which includes −0.21 eV for the cell's size, from structures that the potential relaxed and DFT didn't. That figure fails a check, so it may be far off, and doesn't count as a value. In the supercell the potential has 1.19 eV for the saddle that limits its own easiest path, and on the same structures, with no atom moved, a second potential, PET-OMat, has 1.43 eV.", "The remaining notes are on the crystal's structure and ground state.", "Learned potentials relaxed some other structures of this formula and put them higher, and DFT didn't calculate them, so one may still be lower."]}, "run_times": {"this_calculation": ["The learned potential PET-MAD, relaxations and nudged elastic bands for an interstitial's hops, then single points of the smaller cell in PET-OMat (65 atoms, at least 14 paths, minima and saddles relaxed again with 257 atoms): 61 min on 16 vCPUs (AMD EPYC).", "The learned potential PET-MAD, finite-difference Hessian to precondition DFT's steps, 2 runs (65 atoms): 59 to 63 s each on 4 vCPUs (AMD EPYC).", "r²SCAN+rVV10 single point, 6 runs (65 atoms, 50 k-points): 44 s to 3.8 min each on 16 vCPUs (AMD EPYC), summing to 18 min.", "Together these used 21 vCPU-hours."]}}